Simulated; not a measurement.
{"formula": "Si3P4", "space_group": "P-43m", "property": "phonon spectrum", "method": {"name": "harmonic phonons by finite displacements in r²SCAN", "program": "The DFT code for the forces and phonopy 4.13 for the interpolation, with our own scripts for the force constants and sums", "known_error": "In our tests of r²SCAN on insulators without moments, the highest optical frequency at Γ, without any longitudinal shift, was typically 1.3% from the measured one (91 crystals) and the entropy at 298 K 1.2% (62), with nine in ten within about 6 and 4%, but one soft polar mode was 30% too low."}, "notes": ["The force constants are from frozen waves at 6 distinct wavevectors, on a superlattice that is at least 17 Å across.", "The LO–TO splitting is from Born charges and ε∞ found by perturbation theory with r²SCAN.", "The optical frequencies at Γ are without the shift of the longitudinal modes.", "The sums over the modes are given whether or not the crystal survives to each temperature, and leave out anharmonicity and thermal expansion.", "An instability between the calculated wavevectors could be missed, as could a weak one to a uniform strain.", "The Debye temperature is that of a Debye spectrum with the same mean frequency, and can lie far from the usual one, which rests on the sound waves.", "The dispersion's lines are in the reciprocal axes of the conventional cell, and run from Γ up to the wave that doubles the primitive cell. A point with * is interpolated, which is least sure for the lowest branches, and can make a real mode imaginary. At ζ = 0 the longitudinal modes have their shift for that direction."], "structure": {"cell": {"a": 5.083}, "sites": [["Si", "3c", 0, 0.5, 0.5], ["P", "4e", 0.2274, 0.2274, 0.2274]], "relaxed_in": "r²SCAN", "starting_structure": "a calculated one from the Alexandria database"}, "values": {"has_imaginary_modes": false, "highest_frequency_cm-1": 533, "optical_frequencies_at_gamma_cm-1": [163, 163, 163, 199, 199, 199, 312, 385, 385, 415, 415, 415, 441, 441, 441, 516, 516, 516], "highest_longitudinal_frequency_at_gamma_cm-1": 532, "frequencies_at_zone_boundary_cm-1": {"R": [82, 82, 82, 146, 146, 147, 147, 147, 303, 372, 372, 372, 415, 424, 424, 468, 468, 468, 491, 491, 491], "M": [117, 138, 138, 176, 183, 183, 186, 242, 251, 293, 324, 324, 417, 422, 425, 442, 461, 461, 473, 492, 492], "X": [121, 121, 148, 148, 166, 216, 226, 226, 249, 291, 294, 351, 403, 403, 445, 454, 454, 458, 464, 464, 533]}, "dispersion_cm-1": {"(ζ, 0, 0)": {"ζ = 0": [0, 0, 0, 163, 163, 163, 199, 199, 201, 312, 385, 385, 415, 415, 423, 441, 441, 441, 516, 516, 532], "ζ = 1/8*": [44, 44, 57, 161, 161, 172, 203, 203, 204, 307, 374, 379, 413, 413, 428, 442, 442, 445, 510, 510, 530], "ζ = 1/4*": [82, 82, 110, 157, 157, 192, 213, 213, 215, 298, 348, 366, 410, 410, 437, 445, 445, 452, 495, 495, 528], "ζ = 3/8*": [110, 110, 151, 152, 152, 209, 222, 222, 235, 288, 318, 355, 405, 405, 443, 449, 449, 456, 476, 476, 531], "ζ = 1/2": [121, 121, 148, 148, 166, 216, 226, 226, 249, 291, 294, 351, 403, 403, 445, 454, 454, 458, 464, 464, 533]}, "(ζ, ζ, 0)": {"ζ = 0": [0, 0, 0, 163, 163, 163, 199, 199, 201, 312, 385, 385, 415, 415, 423, 441, 441, 441, 516, 516, 532], "ζ = 1/8*": [47, 63, 87, 160, 166, 171, 205, 207, 213, 304, 366, 371, 412, 420, 423, 443, 445, 446, 506, 510, 523], "ζ = 1/4": [87, 115, 144, 154, 173, 179, 210, 223, 240, 290, 334, 346, 409, 421, 425, 447, 448, 458, 488, 498, 509], "ζ = 3/8*": [115, 142, 146, 159, 179, 191, 192, 237, 251, 290, 323, 329, 412, 418, 425, 442, 454, 475, 476, 487, 496], "ζ = 1/2": [117, 138, 138, 176, 183, 183, 186, 242, 251, 293, 324, 324, 417, 422, 425, 442, 461, 461, 473, 492, 492]}, "(ζ, ζ, ζ)": {"ζ = 0": [0, 0, 0, 163, 163, 163, 199, 199, 201, 312, 385, 385, 415, 415, 423, 441, 441, 441, 516, 516, 532], "ζ = 1/8*": [60, 60, 110, 158, 168, 168, 213, 213, 215, 300, 362, 362, 418, 418, 419, 446, 446, 446, 506, 506, 518], "ζ = 1/4*": [95, 95, 143, 166, 169, 169, 221, 221, 259, 292, 337, 337, 412, 424, 424, 449, 449, 460, 494, 495, 495], "ζ = 3/8*": [101, 101, 108, 156, 156, 159, 173, 173, 289, 342, 355, 355, 412, 426, 426, 457, 457, 476, 481, 492, 492], "ζ = 1/2": [82, 82, 82, 146, 146, 147, 147, 147, 303, 372, 372, 372, 415, 424, 424, 468, 468, 468, 491, 491, 491]}}, "density_of_states": {"bin_width_cm-1": 40, "percent_of_modes": [0, 1, 7, 11, 12, 8, 3, 6, 8, 1, 14, 17, 10, 1]}, "mean_frequency_cm-1": 315, "mean_frequency_by_element_cm-1": {"Si": 343, "P": 293}, "debye_temperature_of_the_mean_frequency_K": 604, "widest_gap_cm-1": 18, "branch_groups": [{"branches": 12, "range_cm-1": [0, 385], "kinetic_energy_percent": {"P": 69, "Si": 31}}, {"branches": 9, "range_cm-1": [403, 533], "kinetic_energy_percent": {"Si": 59, "P": 41}}], "zero_point_energy_meV_per_atom": 58.5, "vibrational_free_energy_meV_per_atom": {"50 K": 58, "100 K": 57, "200 K": 48, "298 K": 31, "600 K": -58, "1000 K": -234}, "vibrational_entropy_J_per_K_mol_atoms": {"50 K": 0.9, "100 K": 4.3, "200 K": 12.8, "298 K": 20.1, "600 K": 35.7, "1000 K": 48.0}, "isochoric_heat_capacity_J_per_K_mol_atoms": {"50 K": 2.5, "100 K": 8.1, "200 K": 16.4, "298 K": 20.2, "600 K": 23.6, "1000 K": 24.4}, "isochoric_specific_heat_at_298_K_J_per_g_K": 0.681, "mean_on_site_force_constant_N_per_m": {"Si": 228, "P": 188}, "rms_displacement_along_one_axis_at_298_K_Å": {"Si": 0.077, "P": 0.08}, "rms_displacement_along_one_axis_at_0_K_Å": {"Si": 0.048, "P": 0.049}}, "measured": ["Measured on Si3P4 (P-43m): highest zone-centre phonon 494 cm⁻¹ (nanostructure, infrared absorption)."], "ground_state": {"method": "r²SCAN", "program": "dft", "energy_above_hull_meV_per_atom": 31, "magnetic_order": "none"}, "notes_on_the_results": {"notes": ["The zone's boundary is listed only where a wave doubles the cell. The softest mode there has 59% of its kinetic energy on P and 41% on Si.", "The remaining notes are on the crystal's structure and ground state.", "At its size, the gap in r²SCAN is typically 20 to 40% too narrow, by our tests, and can be under half the real one."]}, "run_times": {"this_property": ["r²SCAN single point (7 atoms, 8×8×8 k-mesh): 7 s on 4 vCPUs (AMD EPYC).", "r²SCAN single point, 25 runs: from 8 s (7 atoms, 8×8×8 k-mesh) to 32 s (28 atoms, 128 k-points) on 16 vCPUs (AMD EPYC), summing to 7.7 min.", "r²SCAN DFPT permittivity and Born charges with their ground state (7 atoms, 500 k-points, 14×14×14 k-mesh for the density and further k-points of its own for the field's response): 37 s on 4 vCPUs (Intel Xeon 6975P-C).", "phonopy, phonon spectrum and thermal properties from given force constants (7 atoms): 2 s on 4 vCPUs (AMD EPYC).", "phonopy, phonon density of states from given force constants (7 atoms): 2 s on 4 vCPUs (AMD EPYC).", "phonopy, phonon dispersion from given force constants (7 atoms): 2 s on 4 vCPUs (AMD EPYC).", "Together these used 2.1 vCPU-hours."]}}